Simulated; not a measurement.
{"formula": "Bi2MgO6", "space_group": "P4_2/mnm", "property": "point defect", "of": {"defect": "Sn on Bi's site"}, "method": {"name": "HSE06 supercell at one k-point, with the atoms held where r²SCAN left them after a search in PBEsol, and corrected for its size", "program": "VASP 6.6.1, with our DFT code for the band gap and the permittivities, and pydefect 0.10.1 for the correction", "known_error": "Only two deep acceptors' levels were checked, which were 0.06 and 0.13 eV deeper than measured; it binds localised holes less deeply than our study in r²SCAN, by up to 2 eV in the widest gaps."}, "notes": ["Only the nearest neighbours are listed, so longer bonds may be left out.", "The remaining notes are on the crystal's structure and ground state.", "The ground state's two gaps alone don't show whether spin–orbit coupling has inverted the bands."], "caution": "Some of these results are doubtful; see the notes after them.", "structure": {"cell": {"a": 4.843, "c": 9.762}, "sites": [["Bi", "4e", 0, 0, 0.333], ["Mg", "2a", 0, 0, 0], ["O", "4f", 0.3035, 0.3035, 0], ["O", "8j", 0.3075, 0.3075, 0.3344]], "relaxed_in": "r²SCAN", "starting_structure": "a calculated one from the Materials Project"}, "values": {"host_band_gap_eV": 1.04, "stable_charges": [0, -1], "further_charges_may_be_stable": true, "transition_levels": [{"charges": "0/-1", "above_valence_band_eV": 0.64, "below_conduction_band_eV": 0.4}]}, "ground_state": {"method": "r²SCAN", "program": "our DFT code", "energy_above_hull_meV_per_atom": 14, "magnetic_order": "none"}, "notes_on_the_results": {"notes": ["Charges from +1 to −1 were calculated, in a supercell of 72 atoms whose images lie 9.7 Å apart. There, at one mean-value k-point, away from Γ, VASP relaxed seven defect structures with PBEsol, and then, with r²SCAN, the best at each charge that the defect held. A relaxation stops, often at its first step in the second functional, once it is predicted to gain under 4 meV more in the first or 8 meV in the second, and that gain is counted. One that runs out of steps may have up to 50 meV left. The size correction (after Kumagai and Oba) uses a static permittivity of 12.0 to 16.0 by axis, from our DFT code's perturbation theory with r²SCAN. That functional gives this crystal a direct gap of only 0.10 eV, so the permittivity is a rough one, from a coarse k-mesh that avoids the points of high symmetry.", "VASP then ran HSE06 on four of the defect's structures and on the perfect cell, with the atoms held. Those are the states that were stable in r²SCAN or might become so, and the hybrid hasn't tested any other charge. The valence-band top is the perfect cell's highest level, moved by r²SCAN's step from its k-point to the true top, and the gap of 1.0 eV is HSE06's by our DFT code. These values leave out spin–orbit coupling, which widens the ground state's gap by 0.04 eV.", "As the Fermi level rises through the gap, the defect's charge goes from 0 to −1. (0/−1) lies 0.64 eV above the valence-band top and 0.40 eV below the conduction-band bottom. No positive state was found to be stable in the gap (but no starting structure put a second hole into the first one's distortion).", "Counting from the valence-band top, the study from r²SCAN's energies, in the same gap, has (0/−1) at 0.51 eV. That study's energy at a charge of 0 isn't plain r²SCAN's, whose self-interaction tends to spread a carrier. The trapped hole's energy is taken from its orbital, as calculated in the same structure without that carrier.", "At a charge of −1, it has 6 O at 2.07 Å, where Bi had 6 O at 2.11 Å. At a charge of 0, with one unpaired electron and 78% of the atoms' spin on one O, it has 6 O at 2.04 to 2.16 Å, where Bi had 6 O at 2.11 Å.", "At a charge of 0, HSE06 leaves a force of 1.4 eV/Å, net of any in the perfect cell, on an atom, so that state might gain up to some tenths of an eV by relaxing. With self-interaction taken out, the study in r²SCAN traps a hole 0.51 eV from the valence-band top, at a charge of 0. Methods can differ by half an eV or more on such a carrier, even on one structure.", "In r²SCAN the crystal's bands meet or nearly do, so its step to the valence-band top is rough.", "The remaining notes are on the crystal's structure and ground state.", "In r²SCAN, a gap as narrow as this crystal's is often half the real one, or less."]}, "run_times": {"this_property": ["Our DFT code, HSE06 single point (18 atoms, 64 k-points): 32 s on 16 vCPUs (AMD EPYC).", "Our DFT code, r²SCAN single point with band energies (18 atoms, 72 k-points, bands at 4 k-points): 19 s on 4 vCPUs (Intel Xeon).", "Our DFT code, r²SCAN DFPT permittivity and Born charges with their ground state (18 atoms, 75 k-points): 2.5 min on 16 vCPUs (AMD EPYC).", "Our DFT code, r²SCAN DFPT Γ-point phonons with their ground state (18 atoms, 75 k-points): 15 min on 16 vCPUs (AMD EPYC).", "pydefect, finite-size charge corrections, 14 runs: 2 to 4 s each on 4 vCPUs, summing to 43 s.", "Its runs, timed or not, include those on the perfect crystal, and the semilocal search for the defect's structures."]}}